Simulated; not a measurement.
{"formula": "Nb0.5Y0.5B2", "space_group": "P6/mmm", "property": "random alloy", "of": {"alloy": "Nb1-xYxB2", "x": 0.5}, "method": {"name": "r²SCAN on a special quasirandom cell of 60 atoms, at 0 K and without the entropy of mixing", "program": "The DFT code, and icet 4.0 for the arrangement", "known_error": "We have no test on such alloys, and in our tests on eight alloys of two metals, the mixing energy missed the measured or fitted one by 17 meV per atom on average, and by 48 in Cu–Au."}, "notes": ["Neither end member was found to have moments, and the cell was calculated without spin.", "The distances are means over each shared site's 12 nearest atoms."], "caution": "Some of these results are doubtful; see the notes after them.", "structure": {"cell": {"a": 3.171, "c": 3.6}, "sites": [[{"Nb": 0.5, "Y": 0.5}, "1a", 0, 0, 0], ["B", "2d", "1/3", "2/3", 0.5]], "relaxed_in": "r²SCAN", "starting_structure": "one between the relaxed NbB2 and YB2, both begun in the structure of NbB2, which is a calculated one from the Materials Project"}, "values": {"mixing_energy_meV_per_atom": -41.4, "interaction_parameter_eV_per_shared_site": -0.497, "formation_energy_eV_per_atom": -0.733, "density_g_per_cm3": 5.96, "volume_Å3_per_atom": 10.45, "volume_above_vegards_law_percent": -1.7, "mean_nearest_neighbour_distances_Å": {"Nb–B": 2.54, "Y–B": 2.59}}, "ground_state": {"method": "r²SCAN", "program": "dft", "energy_above_hull_meV_per_atom": 61}, "notes_on_the_results": {"notes": ["Among measured and predicted phases the hull is of YNbB4 (P6/mmm), and lies 102 meV per atom below the end members in this structure, from which the mixing energy is taken.", "The mixing energy takes the end members on the cell's own k-points, and would be −41.4 meV per atom with them on their usual meshes. In our tests on small cells of metals, the k-points left errors of up to 4 meV per atom in the mixing energy.", "The structure is the supercell's average, in NbB2's symmetry, and the atoms lie up to 0.11 Å from its sites. A learned potential took the relaxation's first steps, and DFT finished it.", "The formation energy is relative to bcc Nb, hcp Y (ferromagnetic in r²SCAN, unlike the real metal; the moments lower it by about 40 meV per atom) and α-rhombohedral B.", "The crystal lies 61 meV per atom above another structure of this formula, one from OQMD in space group P6/mmm. That structure has a formation energy of −0.794 eV per atom and 10.4 Å³ per atom, and is listed with 6 atoms in its primitive cell. On its own mesh of k-points, that structure's gap is zero in r²SCAN."]}, "run_times": {"this_property": ["r²SCAN single point, 9 runs (3 atoms): from 2 s (11×11×11 k-mesh, light settings) to 19 s (3,600 k-points) on 4 vCPUs (AMD EPYC), summing to 48 s.", "r²SCAN single point, 2 runs: 10 s (3 atoms, 3,600 k-points) and 2.7 min (60 atoms, 180 k-points) on 16 vCPUs (AMD EPYC).", "r²SCAN relaxation, 4 runs (3 atoms): from 4 s (1,584 k-points, 6 steps) to 10 s (6,800 k-points, 4 steps) on 4 vCPUs (AMD EPYC), summing to 29 s.", "r²SCAN relaxation (60 atoms, 4×4×4 k-mesh, 5 steps): 1.7 min on 16 vCPUs (AMD EPYC).", "r²SCAN single point with band energies, 2 runs (3 atoms): 5 s (1,440 k-points, bands at 414 k-points) and 6 s (2,028 k-points, bands at 540 k-points) on 4 vCPUs (AMD EPYC).", "The learned potential PET-MAD, first guess at the structure, which DFT may not use (3 atoms): 10 s on 4 vCPUs (AMD EPYC).", "The learned potential PET-MAD, relaxations of the shaken end members, with the choice of their supercell (60 atoms): 37 s on 4 vCPUs (AMD EPYC).", "icet and the learned potential PET-MAD, search for a special quasirandom structure, and its relaxation to start DFT from (60 atoms): 26 s on 4 vCPUs (AMD EPYC).", "Together these used 84 vCPU-minutes.", "Its runs, timed or not, include those on its pure end members."]}}